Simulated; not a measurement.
{"step": "Ir(C2H4)2(acac)* → Ir(CH3C(O)CC(CH3)O)(C2H4)2* + H*", "covered_by": "CO*, 9 in the cell, or 5.6 a nm²", "abbreviations": {"acac": "acetylacetonate, C5H7O2"}, "face": "Ir(111)", "about": "Part of a network of reactions for the thermal atomic layer deposition of Ir on itself. The slab was cut from the crystal at rev-vdW-DF2's lattice (a = 3.859 Å), and is 11.1 Å thick, with its lowest 67% of atoms held. In rev-vdW-DF2's tests of this slab with Cl, CO and an adatom, a finer k-mesh than the energies' moved an energy of adsorption by up to 0.02 eV (1.0%), a wider cell (where the site was the same) by 0.05 eV (2.3%), and more held layers by 0.06 eV (2.9%), where the percentages are of those energies' mean size.", "method": "Plane-wave PAW DFT in our DFT code. rev-vdW-DF2 made the structures and vibrations, from starts that learned potentials proposed, and r²SCAN+rVV10, optB88-vdW and RPBE are single points on those structures. optB88-vdW is close kin to rev-vdW-DF2, so their agreement shows little. RPBE has no dispersion, so it binds large fragments too weakly, to the slab and to each other. A star marks what is adsorbed. Energies are electronic, with no zero-point energy unless they say so. PET-MAD ran with D3 dispersion. The slab is Ir150, with its lowest 100 atoms held, in a cell of 1.61 nm² by 30 Å, with a dipole correction. Its k-mesh is 2×2 shifted for structures and 3×3 shifted for energies, which are extrapolated from a Gaussian smearing of 0.2 eV. Each energy had a search for lower electronic states. rev-vdW-DF2's also tested for a magnet, and the other methods have spin only where it found one. In a bond or a structure the slab's atoms are marked (s) and the layer's (l), and z is from the slab's highest atom under the layer alone. Atoms count as bonded within 1.22 times the sum of their covalent radii plus 0.1 Å, and hollows of different stacking aren't told apart. Wavenumbers are with the slab held still, so by the reduced mass the stretch of a bond to one of its atoms is too low, by up to about half where that atom is much the lighter. The layer is held still too, so the stretch of a heavy atom's bond to one of its light atoms can be several times too low. The layer's copies are spectators, and whatever the equation names is added to them. Every structure has that same count, which stay whole on the slab but are arranged anew, and its energy is taken against the layer alone, as its own search arranged it, which needn't be the lowest way. What is added can squeeze the spectators into the rest of a small cell, which can cost more than on a wide face at this coverage. Only a metal atom that is added, bare or in a complex, may bond to spectators, and not if one of its ligands is their like. Any other bond to one counts as another species, and so as another step. Whether such a layer would form, or last at a process's temperature, isn't tested here. Each reactant and product is at its lowest found, in a cell of its own with the whole layer. But Ir(C2H4)2(acac)* was sought by landing the free molecule, so a lower form may lie behind a barrier. A path may pass through such a form, and the values still count from the given one.", "the_layer_alone_in_rev-vdW-DF2": {"copies_by_their_bonds": {"C to 1 Ir": 9}}, "search": "The learned potential PET-MAD began 18 scans and 40 guesses with the bonds half made, tried tops in 64 further arrangements of the spectators, and refined the lowest. DFT tried 3 of its lowest paths, and a lower one may exist. Moves between sites, of the spectators too, are taken to be faster than the step.", "known_errors": ["Against 15 barriers of small molecules on Ru, Rh, Ir and NiAl, derived from measurements (three are those of functionals that match molecular beams, one of them RPBE), the mean absolute error was 0.41 eV (46% of the mean size) in rev-vdW-DF2, 0.50 (55%) in r²SCAN+rVV10, 0.35 (39%) in optB88-vdW and 0.16 (18%) in RPBE. On average rev-vdW-DF2 put the 7 from the gas 0.56 eV (77%) too low, the 5 splittings on the surface 0.29 eV (31%) too low and the 3 recombinations 0.28 eV (22%) too high. In rev-vdW-DF2, 29 differences between them of over 0.2 eV (0.87 on average) were 58% off, and 86% had the right sign. So rev-vdW-DF2 missed our pass mark (0.2 eV and 25%, with differences under 50% off and 85% right in sign). RPBE met it. Trends between faces are barely tested. No measured case had a halogen, a precursor or a large ligand, or was on Mo or a silicide.", "In all 26 whole reactions that were checked against tabulated enthalpies (of metal halides, carbonyls and RuO₄), all four methods put the way from the gaseous precursor to the film too far uphill, by a mean 1.6 to 1.9 eV a molecule (47% to 57% of the mean size). Their spread doesn't show this error, and how it's shared among the steps is unknown.", "That check is of clean faces. Among spectators only two values were checked, water's binding among O on Ru and CO's barrier to burning among O on Rh (with 0.44 of a layer, against the measured 0.5), and the mean absolute error was 0.18 eV (20% of the mean size) in rev-vdW-DF2, 0.33 (37%) in r²SCAN+rVV10, 0.18 (21%) in optB88-vdW and 0.27 (30%) in RPBE. These are too few for a pass.", "A lower arrangement may exist. A fragment that is no step's reactant has seldom had such a start.", "Of 161 random states and tops on covered faces, a search twice as long from another seed found one lower by over 0.1 eV for 29 (18%), by 1.12 eV at most, and only a higher one for 25. It found one for 1 of the 2 that had none.", "In 14 random cases with no spin in the narrower cells, VASP's r²SCAN+rVV10 gave the saddles' heights over their two ends within 0.008 eV of this program's on average (1.0% of their mean size), and 0.04 eV at worst."], "outcome": "The top is a saddle that was converged on DFT's forces, with a negative curvature along its mode. DFT relaxations from its two sides gave the structures before and after it. Those could stop at 0.05 eV/Å, so either may be a shelf and no true minimum.", "top_above_the_reactants_eV": {"covered": {"rev-vdW-DF2": 0.92, "r²SCAN+rVV10": 0.84, "optB88-vdW": 1.19, "RPBE": 1.21, "range": "0.37 eV, 36% of their mean size (0.35 eV without RPBE)"}, "clean": {"rev-vdW-DF2": 0.67, "r²SCAN+rVV10": 0.67, "optB88-vdW": 0.78, "RPBE": 0.61}}, "top_above_the_free_molecule_eV": {"covered": {"rev-vdW-DF2": -0.69, "r²SCAN+rVV10": -1.41, "optB88-vdW": -0.5, "RPBE": 3.51, "range": "4.92 eV, 322% of their mean size (0.91 eV without RPBE)", "signs": "differ, but only by RPBE's"}, "clean": {"rev-vdW-DF2": -1.81, "r²SCAN+rVV10": -2.38, "optB88-vdW": -1.7, "RPBE": 0.94}}, "rise_of_the_top_from_the_clean_face_eV": {"rev-vdW-DF2": 1.12, "r²SCAN+rVV10": 0.97, "optB88-vdW": 1.2, "RPBE": 2.57, "range": "1.60 eV, 109% of their mean size (0.23 eV without RPBE)", "signs": "agree"}, "entrance": "PET-MAD pressed the molecule through the layer onto the slab and lifted it off in several ways, and DFT relaxed only the highest point of the lowest one or two, with the height of its centre held and springs that keep its bonds from stretching far, which can raise it. A point whose layer then moved by over 0.8 Å is passed over, so the easiest way in may be lower. It lay 4.1 Å from the slab, and at -0.54 eV against the free molecule in rev-vdW-DF2. So no clear barrier over the gas was seen, but the potential may hide one further in. The layer moved by up to 0.3 Å in that relaxation, so a point further in may lie higher.", "rates": {"about": "By transition-state theory, at kT/h over the highest in free energy of the top and the two sides, with no tunnelling, diffusion or count of equivalent paths. Where two fragments meet, a constant is per site, and is to be multiplied by both coverages. The adsorbate's atoms vibrate harmonically on a rigid slab, with imaginary modes and those under 50 cm⁻¹ raised to that, which understates the entropy of what is loosely bound. They leave out the layer's own vibrations and the entropy of its arrangements. The products apart have no energy here, so no rise to them is counted.", "°C": [200, 300, 400], "forward": {"rev-vdW-DF2_zero_point_change_to_the_top_eV": -0.23, "rev-vdW-DF2_prefactor_over_the_top_at_300_°C_per_s": "1.3e+12", "log10_rate_constant_per_s": {"rev-vdW-DF2": [4.6, 6.0, 6.9], "r²SCAN+rVV10": [5.5, 6.7, 7.6], "optB88-vdW": [1.8, 3.7, 5.0], "RPBE": [1.6, 3.4, 4.8], "range": [3.9, 3.3, 2.8], "range_without_RPBE": [3.7, 3.0, 2.6]}}, "from_the_gas": {"about": "Of an ideal gas that is trapped at every collision, and then either leaves or takes this step, on 15 sites a nm². It assumes a free way to where the path begins, which may be a ready hole in the layer, so the real chance may be orders of magnitude lower.", "collisions_per_site_and_s_at_10_Pa": [4300.0, 3900.0, 3600.0], "log10_chance_per_collision_if_the_way_in_is_free": {"rev-vdW-DF2": [0.0, -0.6, -1.6], "r²SCAN+rVV10": [0.0, 0.0, 0.0], "optB88-vdW": [-1.0, -2.2, -3.0], "RPBE": [-43.7, -37.4, -33.0], "range": [43.7, 37.4, 33.0], "range_without_RPBE": [1.0, 2.2, 3.0]}}}, "in_rev-vdW-DF2": {"apart": {"Ir(C2H4)2(acac)*": "Ir to 3 Ir; C to 1 Ir (×2)", "H*": "H to 1 Ir"}, "along_the_path": {"before": {"eV_against_the_top_on_the_structures_mesh": -0.12, "parting_C20–H21_Å": 1.16, "bonded": "Ir to 3 Ir; C to 2 Ir (×2); H to 1 Ir (×2); C to 1 Ir"}, "top": {"eV_against_the_top_on_the_structures_mesh": 0.0, "parting_C20–H21_Å": 1.45, "bonded": "Ir to 3 Ir; C to 2 Ir (×2); H to 1 Ir (×2); C to 1 Ir"}, "after": {"eV_against_the_top_on_the_structures_mesh": -0.51, "parting_C20–H21_Å": 2.72, "bonded": "Ir to 3 Ir; C to 2 Ir (×2); H to 1 Ir; C to 1 Ir; H to 2 Ir"}}, "at_the_top": {"bonds_to_the_slab_Å": {"Ir1–Ir(s)": [2.63, 2.7, 2.76], "C11–Ir(s)": [2.14, 2.43], "H13–Ir(s)": [1.96], "C18–Ir(s)": [2.22], "C20–Ir(s)": [2.14, 2.17], "H21–Ir(s)": [1.66]}, "own_bonds_Å": {"Ir1–C2": 2.17, "Ir1–C5": 2.16, "C2–C5": 1.42, "Ir1–C8": 2.12, "C8–C11": 1.49, "C11–H13": 1.16, "C14–C18": 1.52, "Ir1–O19": 2.05, "C18–O19": 1.34, "C18–C20": 1.54, "C20–C22": 1.5, "C22–C23": 1.49, "Ir1–O27": 2.3, "C22–O27": 1.25}, "bader_charge_e": -0.03, "bader_charges_e": {"Ir1": 0.68, "C2": -0.09, "C5": -0.07, "C8": -0.08, "C11": -0.19, "C14": 0.02, "C18": 0.56, "O19": -0.99, "C20": -0.22, "C22": 0.86, "C23": -0.0, "O27": -1.06}, "work_function_eV": {"the_layer_alone": 6.1, "with_it": 5.27}, "wavenumbers_cm-1": "663i 75 87 105 123 127 136 145 152 164 181 205 210 238 250 254 268 272 290 332 356 387 400 400 471 485 504 527 568 619 662 677 679 745 797 808 820 871 911 939 959 960 978 982 996 1018 1042 1082 1108 1168 1175 1180 1196 1202 1222 1263 1326 1333 1387 1396 1397 1408 1415 1418 1472 1524 1959 2300 2681 2905 2926 2934 2964 2996 3005 3018 3020 3040 3069 3108 3130", "to_the_nearest_spectators_Å": ["H12–C(l) 2.63", "H26–O(l) 2.70", "O19–C(l) 2.75"], "structure_Å": "Ir1 0.00 0.00 2.06; C2 0.46 1.02 3.91; H3 1.34 0.54 4.34; H4 -0.40 1.10 4.58; C5 0.63 1.92 2.83; H6 -0.13 2.69 2.65; H7 1.63 2.19 2.49; C8 -1.95 0.59 2.67; H9 -2.09 0.06 3.63; H10 -2.04 1.67 2.80; C11 -2.83 0.06 1.60; H12 -2.99 -1.04 1.77; H13 -3.88 0.55 1.66; C14 3.08 -2.82 2.77; H15 3.34 -3.79 2.32; H16 4.00 -2.22 2.85; H17 2.70 -2.98 3.79; C18 2.04 -2.06 1.96; O19 1.80 -0.86 2.50; C20 0.77 -2.83 1.55; H21 1.26 -4.19 1.54; C22 -0.20 -2.95 2.69; C23 -0.46 -4.26 3.36; H24 0.44 -4.53 3.94; H25 -0.60 -5.05 2.61; H26 -1.32 -4.19 4.03; O27 -0.66 -1.90 3.19; Ir(s) -0.16 -1.77 -0.06; Ir(s) -1.58 0.59 -0.05; Ir(s) 1.12 0.64 -0.23; Ir(s) -4.29 0.66 -0.26; Ir(s) 2.57 -1.77 -0.18; Ir(s) 1.15 -4.14 -0.12; C(l) -5.54 -1.66 1.78; O(l) -3.79 -4.13 2.95; C(l) 3.81 0.88 1.80"}}, "notes": ["Ir(C2H4)2(acac)* is bound differently on the clean face (Ir to 3 Ir; C to 1 Ir (×2); O to 1 Ir), so the two faces' values are of unlike states.", "In RPBE the reactant lies above the free molecule at this structure, so barriers and rates from that state mean little there."], "doubts": ["Some of these results are doubtful; see the notes after them."], "notes_on_the_results": {"doubts": ["On PET-MAD 23 of 112 starts of Ir(C2H4)2(acac)* on the clean face broke up, so it may split as it lands. Its state is only the lowest that stayed whole."]}, "run_times": ["a search for a fragment's layers with the learned potential PET-MAD (212 atoms): 5,103 s on 16 vCPUs (AMD EPYC).", "anneals by molecular dynamics, and relaxations with a learned potential, and not DFT (168 atoms): 141 s on one shared H100.", "relaxations with a learned potential, and not DFT (168 atoms): 1 s on one shared H100.", "rev-vdW-DF2 relaxation of a slab in our DFT code, 4 runs (168 atoms): 200 to 463 s each on 16 vCPUs (AMD EPYC, Intel Xeon).", "a run of our DFT code that needed more memory, 3 runs (168 to 195 atoms): 317 to 694 s each on 16 vCPUs (AMD EPYC, Intel Xeon).", "rev-vdW-DF2 single point on a slab in our DFT code, with a search for lower electronic states, 3 runs (168 to 195 atoms): 722 to 1,028 s each on 32 vCPUs (AMD EPYC, Intel Xeon).", "a search for a fragment's poses with the learned potential PET-MAD (177 atoms): 3,212 s on 16 vCPUs (AMD EPYC).", "a search for a step's saddles with the learned potential PET-MAD, 2 runs (177 to 195 atoms): 1,597 to 2,043 s each on 16 vCPUs (AMD EPYC, Intel Xeon).", "a search for a fragment's poses among spectators with the learned potential PET-MAD (195 atoms): 2,280 s on 16 vCPUs (Intel Xeon).", "rev-vdW-DF2 search for a saddle and its ends in our DFT code, with the learned potential PET-MAD choosing the steps (195 atoms): 5,397 s on 16 vCPUs (Intel Xeon).", "r²SCAN+rVV10 single point on a slab in our DFT code, with a search for lower electronic states, 2 runs (168 to 195 atoms): 709 to 980 s each on 16 vCPUs (AMD EPYC, Intel Xeon).", "optB88-vdW single point on a slab in our DFT code, with a search for lower electronic states, 2 runs (168 to 195 atoms): 270 to 431 s each on 16 vCPUs (AMD EPYC, Intel Xeon).", "RPBE single point on a slab in our DFT code, with a search for lower electronic states, 2 runs (168 to 195 atoms): 213 to 236 s each on 16 vCPUs (AMD EPYC).", "rev-vdW-DF2 single point on a slab in our DFT code, with a search for lower electronic states (168 atoms): 275 s on 16 vCPUs (Intel Xeon).", "rev-vdW-DF2 force constants of an adsorbate by finite differences in our DFT code, 5 runs (195 atoms): 1,837 to 2,367 s each on 16 vCPUs (AMD EPYC, Intel Xeon)."]}